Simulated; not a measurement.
{"formula": "Mg2Ge", "space_group": "Fm-3m", "property": "relaxed structure and ground state", "method": {"name": "revPBE", "program": "dft", "in_general": "The crystal is relaxed with density functional theory in a plane-wave PAW code, using revPBE, a GGA functional, with spin. DFT starts from a learned potential's guess (PET-MAD or PET-OMat) where that lies near the starting structure, and from the starting structure too where the guess goes far. A few collinear magnetic orders are tried wherever a moment survives, and the relaxation keeps the starting symmetry unless such an order lowers it. All this is at 0 K, for perfectly ordered crystals, without zero-point energy, spin–orbit coupling, a Hubbard U or long-range dispersion forces."}, "structure": {"cell": {"a": 6.47}, "sites": [["Mg", "8c", 0.25, 0.25, 0.25], ["Ge", "4a", 0, 0, 0]], "relaxed_in": "revPBE", "starting_structure": "a measured one from the Crystallography Open Database", "before_relaxation": {"space_group": "Fm-3m", "cell": {"a": 6.378}, "sites": [["Mg", "8c", 0.25, 0.25, 0.25], ["Ge", "4a", 0, 0, 0]]}}, "values": {"volume_Å3_per_atom": 22.57, "density_g_per_cm3": 2.97, "formation_energy_eV_per_atom": -0.265, "band_gap_eV": 0.2, "least_direct_gap_eV": 0.9, "magnetic_order": "none"}, "measured": ["Measured at an unlisted temperature: a = 6.378 Å (Wyckoff, Crystal Structures, volume 1, 1963; COD 9009014). That cell is probably in the old kX units, and so may be 0.2% too short. The relaxed volume is 4.4% larger."], "notes_on_the_results": {"notes": ["Relaxed Mg₂Ge: space group Fm-3m, 3 atoms in the primitive cell, 22.57 Å³ per atom, 2.97 g/cm³", "Neighbours: Mg has 4 Ge at 2.80 Å and 6 Mg at 3.23 Å. Ge has 8 Mg at 2.80 Å [cube].", "Formation energy: −0.265 eV per atom, from hcp Mg (space group P6_3/mmc) and Ge (space group Fd-3m).", "Magnetism: no moments survive from a start with parallel spins.", "Band gap (revPBE): 0.20 eV, indirect, from Γ to X. The least direct gap is 0.90 eV, at Γ."]}, "run_times": {"this_calculation": ["The learned potential PET-MAD, first guess at the structure, which DFT may not use (3 atoms): 15 s on 4 vCPUs (AMD EPYC).", "revPBE single point, 4 runs (3 atoms): from 1 s (5×5×5 k-mesh, spin-polarised) to 2 s (6×6×6 k-mesh, light settings) on 4 vCPUs (Intel Xeon), summing to 5 s.", "revPBE relaxation (3 atoms, 7×7×7 k-mesh, 5 steps): 3 s on 4 vCPUs (Intel Xeon).", "revPBE single point with band energies, 5 runs (3 atoms, 7×7×7 k-mesh): from 1 s (bands at 12 k-points) to 4 s (bands at 72 k-points) on 4 vCPUs (Intel Xeon), summing to 11 s.", "Together these used 2.3 vCPU-minutes."]}}